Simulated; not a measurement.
{"formula": "TaNbNi14", "space_group": "P4/mmm", "property": "orbital make-up of the electronic states", "method": {"name": "r²SCAN, with Löwdin's projections of the states", "program": "our DFT code", "known_error": "In our tests on 61 crystals, our DFT code and VASP agreed within 0.05 eV on a centre and 1 point on a share nine times in ten, but another choice of orbitals often changes a share by 10 to 60% of itself, and typically moves a centre by 0.1 eV, or by 0.3 for an early metal's d and 0.7 for a metal's p."}, "notes": ["Our DFT code projects the states on free atoms' orbitals, made orthogonal by Löwdin's method, and our own script averages over energy, so counts and shares are approximate.", "A shell's centre is the mean energy of the middle 80% of its filled states, over all its element's atoms, and its marks are the means around their 10% and 90% points. Its count includes its share of the bonds, so a formally empty shell has one too.", "Energies are from the Fermi level, and states are counted down to −12 eV, or −17 for Ta 5d and Nb 4d. A shell may have gaps between its marks, so its centre is a mean and needn't be a level. Weight in a distant band can pull a mark far out, and the centre too.", "Densities of states are of both spins, and are converged to about 5%, except beside narrow peaks and in dips. Those at the Fermi level are averaged over about 0.1 eV, so beside a steep edge they take in its tail.", "The rest of the states lies in shells that aren't named, such as most elements' outer s, or in no orbital, as between the atoms. Most metals' empty p shells aren't projected on, so their neighbours' counts and shares take in part of that weight.", "These states are calculated without spin–orbit coupling, which would split Ta 5d.", "The remaining notes are on the crystal's structure and ground state.", "r²SCAN can give a metal moments that are too large, or that the real one lacks, and can choose the wrong order."], "caution": "The crystal's structure or ground state is in some doubt; see the notes after the results.", "structure": {"cell": {"a": 5.066, "c": 7.045}, "sites": [["Ta", "1a", 0, 0, 0], ["Nb", "1c", 0.5, 0.5, 0], ["Ni", "1b", 0, 0, 0.5], ["Ni", "1d", 0.5, 0.5, 0.5], ["Ni", "2e", 0, 0.5, 0.5], ["Ni", "2f", 0, 0.5, 0], ["Ni", "8r", 0.2498, 0.2498, 0.2586]], "relaxed_in": "r²SCAN", "starting_structure": "a calculated one from the Alexandria database"}, "values": {"filled_shells": {"Ta 5d": {"electrons_per_atom": 4.1, "centre_eV": -3.65, "lower_mark_eV": -5.4, "upper_mark_eV": -1.3}, "Nb 4d": {"electrons_per_atom": 4.4, "centre_eV": -3.61, "lower_mark_eV": -5.4, "upper_mark_eV": -1.2}, "Ni 3d": {"electrons_per_atom": 8.8, "centre_eV": -2.24, "lower_mark_eV": -4.1, "upper_mark_eV": -0.7}}, "states_at_the_fermi_level_per_eV_per_atom": 0.75, "mean_states_per_eV_per_atom_in_ranges_from_the_fermi_level": {"−1.5 to 0 eV": 1.68, "−0.3 to 0 eV": 0.79, "0 to 0.3 eV": 0.78, "0 to 1.5 eV": 0.75}, "shares_at_the_fermi_level_percent": {"Ni 3d": 90, "Nb 4d": 2, "Ta 5d": 2, "the rest": 6}, "states_at_the_fermi_level_per_eV_per_atom_of_its_element": {"Ta 5d": 0.21, "Nb 4d": 0.29, "Ni 3d": 0.77}}, "ground_state": {"method": "r²SCAN", "program": "our DFT code", "energy_above_hull_meV_per_atom": 33, "magnetic_order": "ferromagnetic", "kind_of_order_is_decided_in_this_method": false}, "notes_on_the_results": {"notes": ["Within 1.5 eV of the Fermi level the density of states, per eV and atom and averaged over about 0.1 eV, is highest (2.62) at the lower end of that range. Within 1.5 eV of the Fermi level it is lowest (0.41) at +0.45 eV.", "The remaining notes are on the crystal's structure and ground state.", "The magnetic order is undecided, since no other order was obtained on this structure.", "A distortion to a lower symmetry shifts atoms by up to 0.01 Å, which is averaged out in the structure that is given."]}, "run_times": {"this_property": ["Our DFT code, r²SCAN single point with density of states (16 atoms, 245 k-points, 1,690-point k-mesh for the density of states, spin-polarised): 2.8 min on 16 vCPUs (AMD EPYC).", "Our DFT code, r²SCAN single point with density of states (16 atoms, 968 k-points, 1,690-point k-mesh for the density of states, spin-polarised): 6.1 min on 32 vCPUs (AMD EPYC).", "Our DFT code, r²SCAN single point with density of states, with its SCF unconverged (16 atoms, 968 k-points, 1,690-point k-mesh for the density of states, spin-polarised): 6.4 min on 16 vCPUs (AMD EPYC).", "Together these used 5.7 vCPU-hours."]}}